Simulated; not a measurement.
{"formula": "Zn3In3Ga8", "space_group": "Immm", "property": "plasma frequency and Fermi velocity", "method": {"name": "r²SCAN", "program": "The DFT code and BoltzTraP2 26.3.1", "known_error": "In our tests on 28 metals, its plasma frequencies missed the measured ones by 13% in the median and were mostly too high, most of all in the magnets Fe and FeSn, at 1.7 and 2.6 times the measured."}, "notes": ["BoltzTraP2 interpolated the bands from 6538 irreducible k-points. The sums over the Fermi surface are at 300 K, without spin–orbit coupling. The plasma frequency is Drude's, unscreened. All electrons are taken to have one mean free path λ, which isn't calculated. Correlations that make electrons heavier are left out."], "structure": {"cell": {"a": 4.206, "b": 10.352, "c": 12.291}, "sites": [["Zn", "2a", 0, 0, 0], ["Zn", "4h", 0, 0.3052, 0.5], ["In", "2d", 0.5, 0, 0.5], ["In", "4j", 0.5, 0, 0.1835], ["Ga", "8l", 0, 0.1257, 0.3411], ["Ga", "8l", 0, 0.2112, 0.138]], "relaxed_in": "r²SCAN", "starting_structure": "a calculated one from the Alexandria database"}, "values": {"plasma_frequency_eV": 6.89, "rms_fermi_velocity_1e5_m_per_s": 9.7, "resistivity_times_mean_free_path_1e-16_ohm_m2": 10.9, "lowest_plasma_frequency_eV": 6.28, "highest_plasma_frequency_eV": 7.9, "resistivity_times_mean_free_path_along_best_axis_1e-16_ohm_m2": 8.9, "resistivity_times_mean_free_path_along_worst_axis_1e-16_ohm_m2": 12.5}, "ground_state": {"method": "r²SCAN", "program": "dft", "energy_above_hull_meV_per_atom": 71, "magnetic_order": "none"}, "notes_on_the_results": {"notes": ["The plasma frequency is 7.90 eV along a, 6.36 along c and 6.28 along b, with a root mean square of 6.89. On their own k-mesh, these sums have 0.37 states per eV and atom at the Fermi level.", "The resistivity times λ is 8.90 × 10⁻¹⁶ Ω m² along a, 12.1 along c and 12.5 along b, with a harmonic mean of 10.9."]}, "run_times": {"this_property": ["r²SCAN single point with band energies, 15 runs (14 atoms, 160 k-points): from 9 s (bands at 60 k-points) to 2.0 min (bands at 1,196 k-points) on 16 vCPUs (Intel Xeon), summing to 15 min.", "BoltzTraP2, band interpolation and Boltzmann transport, 5 runs (14 atoms): from 9 s (8 bands, 60 irreducible k-points) to 44 s (9 bands, 2,392 irreducible k-points) on 4 vCPUs (AMD EPYC), summing to 92 s.", "BoltzTraP2, band interpolation and Boltzmann transport (14 atoms, 9 bands, 6,538 irreducible k-points): 2.3 min on 32 vCPUs (Intel Xeon).", "Together these used 5.3 vCPU-hours."]}}